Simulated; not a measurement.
{"what": "The least recoil energy that knocks AlH off a surface, as in sputtering and in the ion step of plasma atomic layer etching", "surface": "bare Al(111), then modified (added H: 1 in the cell, or 1.2 per nm²)", "kick": "It's given to the group AlH, led by its Al, along the outward normal.", "series": "Other records change the material, its ending, the modifier, its coverage, the kicked atoms or the angle.", "method": "Born–Oppenheimer molecular dynamics in plane-wave PAW DFT, with r²SCAN in VASP, a cutoff of 400 eV and no dipole correction. It has a shifted 2×2 mesh, Gaussian smearing of 0.2 eV, whose free energy it follows, and the PAW files Al and H.", "search": "The kicked atoms are given one common velocity, and the rest start still, at 0 K. Velocity Verlet moves them on VASP's forces, with no thermostat and a time step that keeps each move under about 0.1 Å. As bonds stretch, the electrons are solved again from spin-polarised starts, and a lower state is taken. A trial near the threshold then goes back to about where that state became the lower. The energy that it still gains is added to the outward motion of the kicked atoms and their ligands. A trial ends once the leading atom has turned back, or has come clear, with whatever it carries, by 2.5 Å more than the covalent radii's sum and at least 4 Å, or by 0.8 Å less once it's over the whole slab and pulled by under 0.2 eV/Å. One that does neither in 1.6 ps or 700 steps, or that nears the slab's next image, counts as not leaving. One that is clear counts as leaving if it has energy to spare. That is its kinetic energy along the normal, less the binding that remains and the numerical drift of the total energy, of which a hot molecule, or one with atoms that weren't kicked, is charged only its rise's share. The binding comes from the slab and the fragment calculated apart, each neutral and as it stands. Kicks are tried until one that takes it off and one that doesn't lie within 6%. That assumes that a stronger kick never does less, which can fail where the atom runs into others or can take them with it. Where that seemed likely, a weaker kick was tried too.", "limits": "This is one site and one direction, and counts only the first flight. What leaves is taken to be neutral, and the electrons stay in their lowest state that was found. Their total spin is free to change, which a real flight may be too quick for, and would then cost more. There are no vibrations, which would spread the threshold, and no spin–orbit coupling, which would lower it for a heavy open-shell atom. It isn't the ion energy at which sputtering begins, since an ion passes on only part of its energy, and that has to be turned outwards.", "check_against_measurements": "Three thresholds in r²SCAN were checked against electron-beam damage. A threshold's largest part is the energy to free an atom, which was checked by 24 elements' cohesive energies, without zero-point or spin–orbit terms. In r²SCAN those are a mean of 0.36 eV (6%) off, and the differences between elements 0.51 eV (25%), of which 94% have the right sign. The three thresholds meet the marks that were set beforehand, but those differences miss theirs, of 20%, so a comparison between elemental solids is rough. Al's own cohesive energy is 3.61 eV, 6.5% over the measured one (Kittel, 2005). Its bonds to other elements weren't checked.", "slab": "Al₆₀H, over 83 Å². The slab was cut from the bulk crystal, with 5 atomic layers. The lowest 2 are held at the bulk's places. The modified layer is the lowest, in r²SCAN+rVV10 in our DFT code, of those that learned potentials proposed after 7,498 trial structures. A plasma leaves a layer that is less ordered, and often thicker. Its lattice is r²SCAN+rVV10's, from our DFT code. Its free atoms were relaxed in r²SCAN in VASP, to a largest force of 0.04 eV/Å.", "threshold_in_r²SCAN": {"eV": 4.51, "between_eV": [4.487, 4.734], "found": "where the spare energy vanishes, by interpolation", "the_Al_leaves_just_above_it_as": "Al"}, "the_kicked_atoms": {"about": "In r²SCAN, before the kick. Bonds are judged by distance, up to 1.25 times the covalent radii's sum, but none is counted between a compound's cations, and only one for an H on a non-metal. Bader's charges scatter by about 0.1 e between like atoms.", "kicked_mass_Da": 28.0, "depth_of_the_Al_under_the_highest_atom_Å": 0.86, "bonds_to_the_rest_Å": {"Al–Al": [2.78, 2.78, 2.81, 2.81, 2.84, 2.85, 2.85, 2.95, 2.95], "H–Al": [1.89, 1.89]}, "Bader_charges_e": {"the_kicked_Al": 0.32, "the_whole_group": -0.66, "mean_of_the_atoms_that_hold_it": {"Al": 0.08}}}, "frozen_removal_energy": {"about": "The energy to take the kicked atoms far away with every atom frozen, theirs and the slab's, as single points on the r²SCAN structure. The slab and the free atoms are each neutral, and each the lowest that a few starting spins led to. The other methods start from r²SCAN's electronic states, and only rVV10 has long-range dispersion. Nothing relaxes, so it's more than a desorption energy.", "eV": {"r²SCAN": 3.54, "r²SCAN+rVV10": 3.73, "PBEsol": 3.73, "RPBE": 2.83}, "the_methods": "agree that it costs energy", "spread_eV": 0.9, "spread_%_of_r²SCAN's": 25.3, "moments_in_r²SCAN_μB": {"free AlH": 0, "the slab that is left": 0.0}}, "trials_in_r²SCAN": [{"kick_eV": 4.487, "outcome": "Al comes clear, but would fall back", "kicked_atoms_that_the_Al_left_behind": ["H"], "after_fs": 138, "steps_calculated": 79, "highest_rise_of_the_group's_centre_Å": 4.53, "kinetic_energy_along_the_normal_eV": 0.22, "binding_that_remains_eV": 0.3, "spare_eV": -0.04, "gained_by_changes_of_spin_state_eV": 0.01, "drift_of_the_total_energy_%_of_the_kick": -1.0}, {"kick_eV": 4.734, "outcome": "Al leaves", "kicked_atoms_that_the_Al_left_behind": ["H"], "after_fs": 122, "steps_calculated": 70, "highest_rise_of_the_group's_centre_Å": 4.59, "kinetic_energy_along_the_normal_eV": 0.56, "binding_that_remains_eV": 0.29, "spare_eV": 0.3, "gained_by_changes_of_spin_state_eV": 0.03, "drift_of_the_total_energy_%_of_the_kick": -0.5}, {"kick_eV": 5.262, "outcome": "Al leaves", "kicked_atoms_that_the_Al_left_behind": ["H"], "after_fs": 110, "steps_calculated": 64, "highest_rise_of_the_group's_centre_Å": 4.73, "kinetic_energy_along_the_normal_eV": 0.98, "binding_that_remains_eV": 0.13, "spare_eV": 0.85, "drift_of_the_total_energy_%_of_the_kick": -0.1}], "the_slowest_flight_that_left": {"about": "In r²SCAN, after the kick of 4.734 eV. The rise, the kinetic energy and the pull are along the normal, for the centre of mass of the kicked atoms with any ligands that hung on them, less any that have broken away. Their moment is that within the PAW spheres, which hold only part of it.", "columns": ["fs", "rise_Å", "kinetic_energy_eV", "the_cell's_potential_energy_eV", "pull_back_eV_per_Å", "moment_μB"], "rows": [[9.24, 0.52, 4.35, 0.34, 1.13, 0.0], [19.11, 1.04, 3.77, 0.8, 1.04, 0.0], [29.6, 1.56, 3.21, 1.16, 1.19, 0.0], [40.8, 2.06, 2.74, 1.68, 0.5, 0.0], [52.83, 2.57, 2.41, 2.15, 1.17, 0.0], [65.39, 3.05, 1.75, 2.86, 1.44, 0.0], [80.79, 3.52, 1.05, 3.47, 1.57, 0.0], [99.16, 4.09, 0.75, 3.83, 0.49, 0.08], [122.45, 4.59, 0.56, 3.73, 0.27, 0.11]], "hardest_pull_eV_per_Å": 1.6, "at_a_rise_of_Å": 3.58, "as_Al_comes_clear": {"angle_from_the_normal_deg": 3, "kinetic_energy_of_its_sideways_motion_eV": 0.0, "kinetic_energy_of_the_slab_eV": 0.42, "largest_move_of_an_atom_of_the_slab_Å": 0.44}}, "tests_of_the_method": {"The frozen removal energy in r²SCAN on a shifted 4×4 mesh": {"eV": 3.67, "difference_eV": 0.12, "difference_%": 3.5}, "The frozen removal energy in r²SCAN with harder or semicore PAW files at 600 eV": {"eV": 3.54, "difference_eV": 0.0, "difference_%": -0.1}}, "structure": {"about": "In Å, with atoms counted from 0.", "cell": [[9.77, 0.0, 0.0], [-4.885, 8.461, 0.0], [0.0, 0.0, 24.1]], "symbols": ["Al", "Al", "Al", "Al", "Al", "Al", "Al", "Al", "Al", "Al", "Al", "Al", "Al", "Al", "Al", "Al", "Al", "Al", "Al", "Al", "Al", "Al", "Al", "Al", "Al", "Al", "Al", "Al", "Al", "Al", "Al", "Al", "Al", "Al", "Al", "Al", "Al", "Al", "Al", "Al", "Al", "Al", "Al", "Al", "Al", "Al", "Al", "Al", "Al", "Al", "Al", "Al", "Al", "Al", "Al", "Al", "Al", "Al", "Al", "Al", "H"], "positions": [[-1.628, 2.82, 2.0], [-1.628, 5.64, 2.0], [-4.071, 7.051, 2.0], [0.814, 1.41, 2.0], [0.814, 4.23, 2.0], [3.256, 0.0, 2.0], [3.256, 2.82, 2.0], [3.256, 5.64, 2.0], [0.814, 7.051, 2.0], [5.699, 1.41, 2.0], [5.699, 4.23, 2.0], [8.141, 0.0, 2.0], [-0.814, 1.41, 4.303], [-0.814, 4.23, 4.303], [-3.256, 5.64, 4.303], [1.628, 0.0, 4.303], [1.628, 2.82, 4.303], [-0.814, 7.051, 4.303], [4.071, 1.41, 4.303], [4.071, 4.23, 4.303], [1.628, 5.64, 4.303], [6.513, 0.0, 4.303], [6.513, 2.82, 4.303], [4.071, 7.051, 4.303], [-0.003, -0.013, 6.664], [-0.001, 2.81, 6.659], [-2.449, 4.22, 6.664], [-2.452, 7.035, 6.664], [2.438, 1.399, 6.678], [-0.011, 5.632, 6.664], [4.876, -0.008, 6.677], [4.877, 2.809, 6.68], [2.436, 4.217, 6.654], [2.432, 7.047, 6.657], [7.317, 1.399, 6.655], [4.878, 5.631, 6.664], [-4.09, 7.026, 9.029], [0.809, 1.398, 9.027], [-1.621, 2.806, 9.004], [-1.642, 5.612, 9.03], [3.23, -0.043, 9.016], [0.81, 4.23, 9.02], [0.804, 7.041, 9.027], [5.683, 1.403, 9.052], [3.256, 2.804, 9.051], [3.239, 5.64, 9.002], [8.141, -0.003, 9.019], [5.681, 4.204, 9.051], [-3.264, 5.628, 11.389], [1.603, -0.029, 11.377], [-0.801, 1.405, 11.384], [-0.798, 4.223, 11.381], [-0.826, 7.015, 11.377], [1.636, 2.812, 11.381], [1.615, 5.65, 11.383], [6.502, 0.001, 11.38], [4.025, 1.332, 11.374], [4.041, 4.282, 11.375], [4.056, 7.062, 11.379], [6.575, 2.821, 11.375], [4.895, 2.826, 12.232]], "held_atoms": [0, 1, 2, 3, 4, 5, 6, 7, 8, 9, 10, 11, 12, 13, 14, 15, 16, 17, 18, 19, 20, 21, 22, 23], "kicked_atoms": [56, 60], "direction_of_the_kick": [0, 0, 1], "moves_of_over_0.2_Å_by_the_end_of_the_trial_at_4.734_eV": {"Al 49": [0.07, 0.07, 0.2], "Al 52": [0.03, 0.09, 0.2], "Al 56": [-0.08, -0.14, 4.59], "H 60": [0.16, 0.24, 0.33]}}, "run_times": ["r²SCAN relaxation in VASP (61 atoms): 505 s on 32 vCPUs (Intel Xeon).", "single point in VASP (r²SCAN), 9 runs (59 to 61 atoms): 107 to 491 s each on 32 vCPUs (AMD EPYC, Intel Xeon).", "single points of a free atom or molecule in VASP, in several spin states (r²SCAN), 3 runs (1 to 2 atoms): 30 to 81 s each on 16 vCPUs (AMD EPYC, Intel Xeon).", "a leg of a r²SCAN trajectory in VASP, 3 runs (61 atoms): 2,757 to 4,193 s each on 32 vCPUs (AMD EPYC, Intel Xeon).", "single points in VASP (r²SCAN, r²SCAN+rVV10, PBEsol, RPBE), 2 runs (59 to 61 atoms): 101 to 116 s each on 32 vCPUs (AMD EPYC, Intel Xeon).", "single points of a free atom or molecule in VASP, in several spin states (r²SCAN, r²SCAN+rVV10, PBEsol, RPBE) (2 atoms): 71 s on 16 vCPUs (Intel Xeon).", "r²SCAN single point in VASP, with Bader's charges by critic2 (61 atoms): 171 s on 32 vCPUs (AMD EPYC)."]}